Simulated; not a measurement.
{"formula": "ZrNbFe4", "space_group": "F-43m", "property": "electric field gradients and quadrupole couplings", "method": {"name": "r²SCAN", "program": "dft", "known_error": "In our tests on 74 crystals, none a known magnet or with a U, 83 quadrupole couplings lay typically 10% from the measured ones, but small ones can be far off, and in four salts with nearly degenerate d orbitals Fe's Mössbauer splittings were mostly 1.6 to 3 times too large."}, "notes": ["The gradients are for atoms at rest. Vzz is the tensor's principal value of largest size.", "The gradients are those of the magnetic state, whose order, uneven filling of the orbitals or slight distortion can give a site a gradient or an asymmetry that the structure's symmetry forbids. Where it makes a site's atoms differ, the largest is given.", "The remaining notes are on the crystal's structure and ground state.", "r²SCAN puts the magnetic metals Cr, Fe and Co too low in energy beside many of their compounds, so one that has been made can seem unstable, most of all where that element is among its competing phases.", "r²SCAN can give a metal moments that are too large, or that the real one lacks, and can choose the wrong order."], "caution": "The crystal's structure or ground state is in some doubt; see the notes after the results.", "values": {"sites": {"Zr": {"Vzz_1e21_V_per_m2": 0.0}, "Nb": {"Vzz_1e21_V_per_m2": 0.0}, "Fe": {"Vzz_1e21_V_per_m2": -4.84, "asymmetry": 0.0, "Vzz_axis": "along ⟨111⟩"}}}, "structure": {"cell": {"a": 6.999}, "sites": [["Zr", "4a", 0, 0, 0], ["Nb", "4c", 0.25, 0.25, 0.25], ["Fe", "16e", 0.6248, 0.6248, 0.6248]], "relaxed_in": "r²SCAN", "starting_structure": "a calculated one from the Materials Project"}, "ground_state": {"method": "r²SCAN", "program": "dft", "energy_above_hull_meV_per_atom": 28, "magnetic_order": "ferrimagnetic"}, "notes_on_the_results": {"notes": ["Among the atoms of Fe, Vzz lies along 4 different directions.", "By Löwdin's projections, Fe's d orbitals hold 6.74 electrons, and dxy + dx²−y² − (dxz + dyz)/2 − dz² is −0.07, with z along the axis of Vzz. These counts move charge from anions to cations, so they compare only between sites with like neighbours, and to about 0.03 electron. A positive imbalance makes Vzz more positive, but uneven p orbitals, which aren't counted, often outweigh it.", "The remaining notes are on the crystal's structure and ground state.", "Another structure of this formula, one from the Materials Project in space group P-3m1, lies 16 meV per atom below the crystal."]}, "run_times": {"this_property": ["r²SCAN single point with electric field gradients (6 atoms, 17×17×17 k-mesh, spin-polarised): 31 s on 16 vCPUs (AMD EPYC).", "r²SCAN single point with electric field gradients (6 atoms, 13×13×13 k-mesh, spin-polarised): 65 s on 4 vCPUs (AMD EPYC).", "r²SCAN single point (6 atoms, 1,024 k-points, spin-polarised): 40 s on 4 vCPUs (AMD EPYC).", "Together these used 15 vCPU-minutes."]}}